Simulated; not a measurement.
{"formula": "CaEu(OH)2Br2", "space_group": "P3m1", "property": "magnetic ground state among collinear orders", "method": {"name": "r²SCAN", "program": "dft", "known_error": "On compounds whose moments are Eu's in our tests, it told rightly whether a magnet has a net moment or is an antiferromagnet in 40 of 65, gave a net moment to 25 of the 51 antiferromagnets, and gave moments to all 6 that have no magnetic order. Its competing phases and elements may have used any of our builds. Put on one zero, their energies agreed within 0.13 meV per atom in nine of ten, but about one magnetic run in fifty ended in another state."}, "notes": ["The moments are spins alone, and a site's is that within a sphere whose radius is about 0.4 of its atom's shortest bond.", "r²SCAN can make the volume of a compound of divalent Eu 5% too small.", "r²SCAN puts europium's filled 4f states too high, so the real gap may be much wider than r²SCAN's."], "caution": "Some of these results are doubtful; see the notes after them.", "values": {"magnetic_order": "ferromagnetic", "kind_of_order_is_decided_in_this_method": false, "net_moment_μB_per_formula_unit": 7.0, "magnetisation_T": 0.55, "site_moments_μB": {"Eu": 6.71}, "list_of_orders": [{"order": "parallel spins", "energy_meV_per_magnetic_atom": 0}, {"order": "spins opposed in none of the Eu–Eu pairs at 4.04 Å, none at 6.99 Å and all at 10.44 Å", "energy_meV_per_magnetic_atom": 0.0}, {"order": "spins opposed in 1/3 of the Eu–Eu pairs at 4.04 Å, 2/3 at 6.99 Å and none at 10.44 Å", "energy_meV_per_magnetic_atom": 3.9}, {"order": "spins opposed in 2/3 of the Eu–Eu pairs at 4.04 Å, 1/3 at 6.99 Å and all at 10.44 Å", "energy_meV_per_magnetic_atom": 7.7}]}, "structure": {"cell": {"a": 4.036, "c": 10.443}, "sites": [["Ca", "1a", 0, 0, 0], ["Eu", "1b", "1/3", "2/3", 0.5005], ["O", "1c", "2/3", "1/3", 0.0541], ["O", "1c", "2/3", "1/3", 0.5673], ["H", "1c", "2/3", "1/3", 0.1468], ["H", "1c", "2/3", "1/3", 0.66], ["Br", "1a", 0, 0, 0.3006], ["Br", "1b", "1/3", "2/3", 0.8127]], "relaxed_in": "r²SCAN", "starting_structure": "a calculated one from the Open Quantum Materials Database"}, "ground_state": {"method": "r²SCAN", "program": "dft", "energy_above_hull_meV_per_atom": 3}, "notes_on_the_results": {"notes": ["By their coarse meshes of k-points, the list's energies can be several meV off.", "The magnetic order is undecided, since the lowest states are too close to rank with confidence. One of them has opposed spins and no net moment, and the values are for another.", "This is the lowest state found from six collinear starts. The list's distances and energies, per Eu, are from rougher runs with fewer k-points, on the structure relaxed from parallel spins. With the full k-points, and relaxed only where that promised a gain, the best other state lies within 0.1 meV per Eu of it. The gap depends on the order: in r²SCAN and on the same k-points, another state, with opposed spins and no net moment, has a gap that is 0.06 eV wider. The list leaves out further states, from +7.8 up."]}}